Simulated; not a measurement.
{"formula": "BrF5", "space_group": "Cmc2_1", "property": "electric field gradients and quadrupole couplings", "method": {"name": "r²SCAN+rVV10", "program": "dft", "known_error": "In our tests on 74 crystals, 83 quadrupole couplings of various elements lay typically 10% from the measured ones, and within 25% four times in five, though small ones can be far off."}, "notes": ["The gradients are for atoms at rest. Vzz is the tensor's principal value of largest size. A coupling is the size of eQVzz/h, for the isotope's tabulated quadrupole moment Q (Stone, IAEA, INDC(NDS)-0833, 2021). A site's number counts its element's sites in the structure's order.", "The remaining notes are on the crystal's structure and ground state.", "In a crystal of molecules, the gap in r²SCAN+rVV10 was typically 35 to 45% narrower than by G₀W₀ in our tests."], "caution": "The crystal's structure or ground state is in some doubt; see the notes after the results.", "values": {"sites": {"Br": {"Vzz_1e21_V_per_m2": -26.6, "asymmetry": 0.1, "Vzz_axis": "towards a neighbouring F", "isotope": "79Br", "quadrupole_coupling_size_MHz": 199, "highest_NQR_line_MHz": 99.6}, "F1": {"Vzz_1e21_V_per_m2": 22.7, "asymmetry": 0.02}, "F2": {"Vzz_1e21_V_per_m2": 34.5, "asymmetry": 0.01}, "F3": {"Vzz_1e21_V_per_m2": 25.3, "asymmetry": 0.01}, "F4": {"Vzz_1e21_V_per_m2": 23.6, "asymmetry": 0.01}}}, "structure": {"cell": {"a": 6.262, "b": 7.043, "c": 7.769}, "sites": [["Br", "4a", 0, 0.1703, 0], ["F", "4a", 0, 0.0198, 0.1923], ["F", "4a", 0, 0.3517, 0.1475], ["F", "4a", 0, 0.3517, 0.8419], ["F", "8b", 0.2152, 0.3101, 0.5108]], "relaxed_in": "r²SCAN+rVV10", "starting_structure": "a calculated one from the Materials Project"}, "ground_state": {"method": "r²SCAN+rVV10", "program": "dft", "energy_above_hull_meV_per_atom": 6, "magnetic_order": "none"}, "notes_on_the_results": {"notes": ["Among the atoms of Br, Vzz lies along 2 different directions.", "By Löwdin's projections, Br's p orbital along the axis of Vzz holds 1.07 electrons, and the two across it 0.86 each on average. These counts move charge from anions to cations, so they compare only between sites with like neighbours, and to about 0.03 electron. In our tests such counts followed large changes of a gradient, but not always those of about 10%.", "The remaining notes are on the crystal's structure and ground state.", "The crystal lies 6 meV per atom above another structure of this formula, one built by analogy with a form of NbF₅, in space group P-1."]}, "run_times": {"this_property": ["r²SCAN+rVV10 single point with electric field gradients (12 atoms, 216 k-points): 19 s on 4 vCPUs (AMD EPYC).", "r²SCAN+rVV10 single point (12 atoms, 216 k-points): 19 s on 4 vCPUs (AMD EPYC).", "Together these used 2.5 vCPU-minutes."]}}